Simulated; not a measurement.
{"material": "amorphous SiO₂/largely crystalline HfO₂ with an oxide layer of 75% Pb and 25% Cs", "family": "dipole layers between amorphous silica and largely crystalline hafnia", "design": {"dopant": "Cs", "codopant": "Pb", "share": 75}, "added_cations_1e14_per_cm2": {"Cs": 1.81, "Pb": 5.44}, "method": "Learned potentials made this structure. NEP89 quenched the two films, and PET-MAD relaxed them, and then, with every mass set to 25 u, melted the middle of the stack at 5000 K, held it at 3200 K for 4.5 ps, cooled it to 1400 K in 9 ps and then to 100 K, and relaxed it. r²SCAN at 500 eV (PAW, Γ point, dipole correction) then relaxed it for up to 12 steps, towards 0.12 eV/Å. Atoms tagged 0 stayed where the potentials put them, and those tagged 2 moved as one body. The undoped stacks' and crystalline oxides' values were calculated beforehand in the DFT code, with the same PAW files. A threshold shift is the vacuum step of a blank, which is the same stack with a layer of HfO₂, less this stack's.", "check_against_measurements": "This method missed its check: for six elements, differences between mean shifts were 0.32 V off, where 0.25 was allowed and predicting no change gives 0.44. That supports a large change's direction, and not its size. The other quantities are unchecked. No measured shift was compared for Cs. No measured shift was compared for Pb.", "limits": "There is no silicon channel, gate metal or fixed charge, and the layer was put at the interface by hand. The potentials have no explicit long-range electrostatics. PET-MAD's energies favour large dipoles more than r²SCAN's do, so it probably exaggerates differences between layers. The slab's free faces can set its gap. The melt's height is fixed by an assumed volume for each oxide, which the added thickness mostly repeats.", "note": "This is one small glass. Its step scatters from glass to glass by 0.6 to 1.2 V, depending on the layer, so only the mean of many is a prediction. A state's shares are as the DFT code divides it among the atoms, and another division would give other shares.", "zero_of_the_shifts": "The blank only adds HfO₂ to HfO₂, which should shift nothing, yet its vacuum step lies 0.26 ± 0.05 V from that of the stack with no layer, for an unknown cause. So the zero of these shifts is unsure by about that much, and those from the blank were mostly more negative than the measured ones.", "threshold_shift_of_all_cells_V": {"mean": -1.32, "standard_error": 0.08, "cells": 127, "mean_from_the_stack_with_no_layer": -1.052}, "r2SCAN": {"vacuum_step_hafnia_less_silica_eV": 0.212, "slab_gap_eV": 3.482, "highest_filled_state_shares": {"O": 0.76, "Si": 0.0, "Hf": 0.04, "Pb": 0.2, "Cs": 0.0}, "lowest_empty_state_shares": {"O": 0.35, "Si": 0.01, "Hf": 0.05, "Pb": 0.56, "Cs": 0.03}, "threshold_shift_V": -1.989, "largest_force_left_eV_per_angstrom": 0.109, "dopants": {"Cs": {"effective_coordination_number": 8.35, "oxygen_bond_angstrom": 3.256, "share_of_its_oxygens_on_Si": 0.84, "share_of_its_oxygens_on_Hf": 0.16}, "Pb": {"effective_coordination_number": 3.79, "oxygen_bond_angstrom": 2.376, "share_of_its_oxygens_on_Si": 0.21, "share_of_its_oxygens_on_Hf": 0.84}}, "Si_O_Si_bridges": 45, "oxygens_on_one_Si": 6, "O_O_bonds": 0}, "structure_from_the_learned_potentials": {"cell_angstrom": [10.5, 10.5, 30.0], "elements": "O O Si O Si Si Si O O O O Si O O O O O O O Si O Si O Si O Si Si O O Si O Si O O O O O Si O O Si O Si Si O O Si O O O O Si Si O O O Si O Si O O O O O O O O Si O Si Si O O O O O Hf O O Hf Hf Hf O O Hf O O O O O Hf O O Hf Hf Hf Hf O O O O O Hf O Hf O O O Hf O O O O O O O Hf Hf Hf Hf Hf O Hf Hf O O O O O O Hf O O Hf O O O Hf O O Hf O O O Pb Pb O O Cs Pb Pb O O Pb O Pb Cs O O", "tags": "101011100100100101101010100100100100001110111010000001001110011101100010112121111111211222211212121111211221211222221111112121111111211112211111111111111111111", "positions_angstrom": [[3.71, 1.465, 9.941], [4.858, 1.587, 7.538], [4.958, 6.846, 9.418], [4.294, 5.002, 6.616], [0.802, 3.595, 11.495], [3.384, 2.088, 11.432], [2.828, 7.488, 13.708], [9.667, 4.363, 6.02], [8.791, 8.791, 8.164], [1.83, 4.879, 11.285], [9.619, 6.216, 7.684], [8.195, 3.984, 6.641], [4.223, 5.858, 10.456], [8.882, 0.385, 5.069], [7.023, 5.058, 6.285], [10.309, 3.602, 10.179], [2.601, 3.229, 5.805], [3.889, 0.86, 12.347], [7.932, 2.536, 10.52], [2.325, 1.642, 5.905], [2.92, 7.261, 15.297], [7.65, 1.052, 5.915], [3.525, 8.916, 13.302], [9.894, 7.629, 8.42], [9.734, 3.634, 16.074], [5.708, 5.776, 6.873], [1.197, 8.036, 6.144], [9.505, 6.626, 12.532], [0.794, 8.129, 7.742], [0.125, 5.529, 6.59], [5.509, 8.186, 10.123], [8.999, 10.402, 8.17], [2.305, 1.253, 7.508], [3.481, 6.165, 12.918], [0.942, 1.291, 5.163], [7.701, 0.554, 7.467], [5.988, 5.991, 8.461], [3.509, 1.893, 8.415], [7.057, 10.408, 10.433], [7.743, 7.878, 11.19], [3.388, 5.128, 11.645], [0.524, 9.231, 5.292], [6.572, 8.987, 11.054], [4.624, 10.131, 13.191], [0.077, 3.604, 12.902], [8.339, 3.732, 8.238], [10.324, 7.261, 13.828], [3.242, 3.494, 8.425], [4.696, 9.592, 6.981], [5.389, 7.23, 6.211], [7.774, 2.646, 5.862], [4.857, 0.524, 6.28], [4.173, 8.086, 6.889], [8.339, 5.273, 10.524], [3.883, 7.493, 8.383], [3.593, 0.827, 5.296], [8.726, 3.802, 9.83], [5.174, 0.334, 14.5], [8.881, 6.74, 11.068], [1.544, 5.079, 7.25], [6.196, 0.616, 5.382], [8.814, 0.751, 12.307], [4.004, 3.577, 11.804], [10.002, 7.329, 10.007], [0.556, 6.672, 5.524], [9.371, 0.479, 9.637], [1.296, 7.668, 13.175], [10.387, 0.167, 5.649], [2.803, 8.039, 6.028], [2.924, 4.26, 7.02], [8.305, 0.931, 10.828], [10.269, 0.291, 7.26], [4.987, 2.761, 21.584], [8.436, 0.918, 22.139], [6.043, 4.495, 23.107], [0.474, 0.875, 20.923], [1.768, 6.241, 24.084], [4.989, 6.27, 21.421], [9.86, 6.081, 19.318], [1.309, 6.171, 20.366], [4.116, 6.323, 19.262], [4.809, 1.993, 15.611], [9.338, 0.622, 16.094], [8.454, 7.971, 22.13], [9.453, 0.992, 23.862], [1.335, 9.824, 16.4], [2.516, 9.571, 18.509], [6.041, 0.994, 23.114], [8.239, 2.742, 24.208], [3.098, 7.993, 24.045], [6.931, 6.247, 22.489], [7.642, 9.644, 20.464], [1.8, 2.336, 18.339], [1.768, 9.738, 24.087], [4.02, 8.03, 22.226], [6.932, 2.744, 22.489], [1.419, 2.547, 20.266], [8.237, 6.237, 24.204], [7.958, 3.991, 18.277], [7.581, 2.684, 20.584], [3.092, 7.864, 20.417], [0.391, 8.014, 20.657], [9.455, 4.493, 23.849], [2.156, 6.367, 18.523], [8.522, 2.373, 17.044], [3.094, 0.99, 24.035], [0.017, 2.735, 23.146], [7.857, 0.934, 18.419], [6.932, 9.744, 22.492], [8.451, 4.51, 22.11], [2.471, 6.219, 22.241], [8.237, 9.738, 24.215], [0.016, 6.24, 23.148], [0.015, 9.738, 23.157], [6.041, 7.994, 23.116], [0.728, 4.488, 24.922], [3.966, 4.484, 22.173], [3.992, 1.009, 22.15], [9.876, 9.429, 17.134], [8.931, 4.342, 20.055], [2.516, 0.861, 17.31], [9.889, 2.595, 19.368], [9.453, 7.993, 23.858], [8.862, 7.805, 20.043], [3.096, 4.494, 24.034], [2.532, 9.681, 22.226], [0.286, 7.617, 17.146], [2.963, 0.972, 20.389], [4.554, 3.91, 15.243], [5.16, 5.037, 18.163], [2.284, 7.989, 17.145], [5.006, 9.75, 21.607], [0.728, 0.993, 24.931], [8.991, 0.93, 20.14], [5.846, 9.379, 12.428], [6.805, 2.418, 16.14], [0.489, 4.364, 20.765], [1.767, 2.74, 24.082], [0.727, 7.987, 24.929], [10.236, 9.996, 19.018], [1.634, 9.716, 20.304], [3.124, 4.738, 20.272], [2.777, 1.684, 15.541], [2.521, 2.812, 22.19], [9.159, 5.959, 16.825], [5.781, 2.971, 18.888], [7.572, 6.273, 20.476], [4.516, 1.161, 17.425], [1.841, 9.438, 10.447], [5.27, 5.781, 16.059], [6.333, 9.718, 18.501], [4.272, 7.565, 17.686], [9.667, 8.58, 14.509], [10.341, 0.237, 14.037], [1.769, 2.244, 11.43], [1.127, 4.003, 14.945], [7.71, 3.656, 13.449], [8.283, 8.377, 18.088], [10.458, 6.039, 14.853]]}, "structure_after_r2SCAN": {"cell_angstrom": [10.5, 10.5, 30.0], "elements": "O O Si O Si Si Si O O O O Si O O O O O O O Si O Si O Si O Si Si O O Si O Si O O O O O Si O O Si O Si Si O O Si O O O O Si Si O O O Si O Si O O O O O O O O Si O Si Si O O O O O Hf O O Hf Hf Hf O O Hf O O O O O Hf O O Hf Hf Hf Hf O O O O O Hf O Hf O O O Hf O O O O O O O Hf Hf Hf Hf Hf O Hf Hf O O O O O O Hf O O Hf O O O Hf O O Hf O O O Pb Pb O O Cs Pb Pb O O Pb O Pb Cs O O", "tags": "101011100100100101101010100100100100001110111010000001001110011101100010112121111111211222211212121111211221211222221111112121111111211112211111111111111111111", "positions_angstrom": [[3.734, 1.398, 9.908], [4.858, 1.587, 7.538], [4.936, 6.807, 9.414], [4.294, 5.002, 6.616], [0.796, 3.48, 11.444], [3.373, 1.979, 11.402], [2.776, 7.312, 13.654], [9.667, 4.363, 6.02], [8.791, 8.791, 8.164], [1.82, 4.757, 11.188], [9.619, 6.216, 7.684], [8.195, 3.984, 6.641], [4.203, 5.777, 10.406], [8.882, 0.385, 5.069], [7.023, 5.058, 6.285], [10.284, 3.514, 10.145], [2.601, 3.229, 5.805], [3.844, 0.724, 12.3], [7.896, 2.478, 10.501], [2.325, 1.642, 5.905], [2.906, 7.039, 15.22], [7.65, 1.052, 5.915], [3.442, 8.742, 13.189], [9.894, 7.629, 8.42], [9.629, 3.194, 15.969], [5.708, 5.776, 6.873], [1.197, 8.036, 6.144], [9.465, 6.478, 12.514], [0.794, 8.129, 7.742], [0.125, 5.529, 6.59], [5.526, 8.126, 10.101], [8.999, 10.402, 8.17], [2.305, 1.253, 7.508], [3.446, 6.024, 12.847], [0.942, 1.291, 5.163], [7.701, 0.554, 7.467], [5.988, 5.991, 8.461], [3.509, 1.893, 8.415], [7.062, 10.343, 10.417], [7.748, 7.822, 11.201], [3.367, 5.008, 11.576], [0.524, 9.231, 5.292], [6.578, 8.924, 11.037], [4.542, 9.957, 13.133], [0.09, 3.469, 12.852], [8.339, 3.732, 8.238], [10.277, 6.981, 13.861], [3.242, 3.494, 8.425], [4.696, 9.592, 6.981], [5.389, 7.23, 6.211], [7.774, 2.646, 5.862], [4.857, 0.524, 6.28], [4.173, 8.086, 6.889], [8.317, 5.22, 10.49], [3.883, 7.493, 8.383], [3.593, 0.827, 5.296], [8.704, 3.744, 9.832], [5.068, 0.095, 14.47], [8.868, 6.67, 11.057], [1.544, 5.079, 7.25], [6.196, 0.616, 5.382], [8.824, 0.678, 12.295], [3.998, 3.467, 11.751], [9.984, 7.298, 10.003], [0.556, 6.672, 5.524], [9.373, 0.465, 9.632], [1.221, 7.476, 13.197], [10.387, 0.167, 5.649], [2.803, 8.039, 6.028], [2.924, 4.26, 7.02], [8.299, 0.879, 10.834], [10.269, 0.291, 7.26], [4.787, 2.213, 21.441], [8.22, 0.352, 22.001], [5.827, 3.947, 22.972], [0.277, 0.362, 20.819], [1.552, 5.694, 23.949], [4.789, 5.723, 21.278], [9.687, 5.567, 19.181], [1.121, 5.667, 20.22], [3.938, 5.753, 19.188], [4.645, 1.714, 15.578], [9.248, 0.232, 16.002], [8.234, 7.45, 21.988], [9.237, 0.445, 23.727], [1.204, 9.407, 16.275], [2.382, 9.102, 18.393], [5.825, 0.447, 22.98], [8.023, 2.195, 24.074], [2.881, 7.445, 23.91], [6.715, 5.699, 22.354], [7.444, 9.109, 20.29], [1.615, 1.88, 18.227], [1.552, 9.191, 23.953], [3.8, 7.488, 22.1], [6.715, 2.196, 22.354], [1.224, 2.045, 20.156], [8.021, 5.689, 24.069], [7.814, 3.534, 18.174], [7.419, 2.142, 20.464], [2.864, 7.311, 20.286], [0.184, 7.501, 20.528], [9.239, 3.945, 23.714], [2.003, 5.836, 18.38], [8.382, 1.951, 16.945], [2.877, 0.443, 23.9], [-0.2, 2.187, 23.011], [7.705, 0.446, 18.254], [6.715, 9.197, 22.357], [8.221, 3.975, 21.985], [2.274, 5.671, 22.11], [8.02, 9.191, 24.08], [-0.201, 5.692, 23.013], [-0.201, 9.191, 23.022], [5.824, 7.447, 22.981], [0.512, 3.94, 24.787], [3.752, 3.933, 22.059], [3.784, 0.457, 22.025], [9.745, 8.953, 16.97], [8.758, 3.828, 19.958], [2.38, 0.426, 17.229], [9.713, 2.079, 19.249], [9.237, 7.445, 23.723], [8.67, 7.29, 19.922], [2.879, 3.947, 23.899], [2.331, 9.142, 22.091], [0.186, 7.179, 17.088], [2.757, 0.453, 20.257], [4.35, 3.62, 15.201], [5.031, 4.514, 18.1], [2.182, 7.528, 17.089], [4.8, 9.204, 21.464], [0.512, 0.445, 24.796], [8.815, 0.404, 20.006], [5.809, 9.277, 12.39], [6.655, 2.072, 16.048], [0.289, 3.86, 20.662], [1.551, 2.192, 23.947], [0.511, 7.439, 24.794], [10.087, 9.508, 18.878], [1.434, 9.213, 20.172], [2.92, 4.174, 20.143], [2.614, 1.291, 15.465], [2.321, 2.271, 22.065], [9.027, 5.522, 16.792], [5.618, 2.441, 18.824], [7.387, 5.746, 20.34], [4.362, 0.796, 17.353], [1.665, 9.451, 10.603], [5.252, 5.398, 16.08], [6.219, 9.207, 18.278], [4.158, 7.027, 17.628], [9.587, 8.252, 14.613], [10.383, -0.08, 14.112], [1.763, 2.133, 11.348], [1.072, 3.668, 14.956], [7.717, 3.488, 13.468], [8.147, 7.867, 17.923], [10.406, 5.7, 14.794]]}, "run_times": ["melt and quench of 2 cells with the learned potential PET-MAD, 64 runs (159 atoms): 3,173 to 6,071 s each on 4 vCPUs (AMD EPYC).", "r²SCAN relaxation, 127 runs (159 atoms): 117 to 1,198 s each on 16 vCPUs (AMD EPYC, Intel Xeon).", "HSE06 single point, 4 runs (159 atoms): 474 to 796 s each on 16 vCPUs (AMD EPYC, Intel Xeon)."]}